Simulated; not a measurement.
{"formula": "ScNb5C3", "space_group": "C2/m", "property": "Bader charges", "method": {"name": "r²SCAN, with Bader's analysis of the density", "program": "our DFT code", "known_error": "In our tests on over 100 crystals, our DFT code's and VASP's mean charges of an element differed by 0.01 e in the median, and by about 0.3 e at most, in perchlorates, where our DFT code's match a calculation with all the electrons."}, "notes": ["Sites are numbered by element in the order of the structure's list, and are given only where an element's atoms differ by 0.05 e or more.", "A Bader charge is not an oxidation state: in a salt it's usually smaller, and in an alloy it also counts how the atoms share the space.", "Our own script averages the atoms' charges, and gives any maximum of the density on a bond between two like atoms of a non-metal or metalloid to those atoms.", "Electrons between the atoms, as in an electride, count as an atom's unless the density has a maximum there."], "values": {"mean_charges_e": {"Sc": 1.55, "Nb": 0.93, "C": -2.06}, "charges_of_unlike_sites_e": {"Nb1": 0.97, "Nb2": 0.98, "Nb3": 0.84, "Nb4": 0.93}, "mean_basin_volumes_Å3": {"Sc": 10.1, "Nb": 16.6, "C": 12.5}}, "structure": {"cell": {"a": 9.847, "b": 7.298, "c": 8.079, "beta": 115.63}, "sites": [["Sc", "4i", 0.1034, 0, 0.3061], ["Nb", "4g", 0, 0.2955, 0], ["Nb", "4i", 0.2343, 0, 0.0303], ["Nb", "4i", 0.4296, 0, 0.6344], ["Nb", "8j", 0.1623, 0.2034, 0.667], ["C", "2a", 0, 0, 0], ["C", "2c", 0, 0, 0.5], ["C", "4i", 0.3327, 0, 0.8334], ["C", "4i", 0.3397, 0, 0.3339]], "relaxed_in": "r²SCAN", "starting_structure": "a calculated one from the Alexandria database"}, "ground_state": {"method": "r²SCAN", "program": "our DFT code", "energy_above_hull_meV_per_atom": 72, "magnetic_order": "none"}, "run_times": {"this_property": ["Our DFT code, r²SCAN single point with Bader charges (18 atoms, 360 k-points): 32 s on 16 vCPUs (Intel Xeon)."]}}